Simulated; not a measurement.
{"formula": "Ca3InP3", "space_group": "Pnma", "property": "point defect", "of": {"defect": "Sn on In's site"}, "method": {"name": "DD-RSH-CAM supercell at one k-point, with the atoms held where r²SCAN left them after a search in PBEsol, and corrected for its size", "program": "VASP 6.6.1, with our DFT code for the band gap and the permittivities, and pydefect 0.10.1 for the correction", "known_error": "Seventeen donors' levels were 0.19 eV from measured ones on average, but the six deeper than 0.1 eV were 0.4 off and the worst 1.7."}, "notes": ["Charges from +1 to −1 were calculated, in a supercell of 84 atoms whose images lie 12.1 Å apart. There, at one mean-value k-point, away from Γ, VASP relaxed eleven defect structures with PBEsol, and then, with r²SCAN, the best at each charge that the defect held. A relaxation stops, often at its first step in the second functional, once it is predicted to gain under 4 meV more in the first or 8 meV in the second, and that gain is counted. One that runs out of steps may have up to 50 meV left. The size correction (after Kumagai and Oba) uses a static permittivity of 16 to 22 by axis.", "VASP then ran DD-RSH-CAM on four of the defect's structures and on the perfect cell, with the atoms held. Those are the states that were stable in r²SCAN or might become so, and the hybrid hasn't tested any other charge. The valence-band top is the perfect cell's highest level, moved by r²SCAN's step from its k-point to the true top, and the gap of 1.8 eV is DD-RSH-CAM's by our DFT code. DD-RSH-CAM's share of exact exchange falls from 100% at short range to 12% at long range, which is the inverse of the crystal's electronic permittivity, and is half way between at 0.4 Å.", "Only the nearest neighbours are listed, so longer bonds may be left out.", "The remaining notes are on the crystal's structure and ground state.", "The gap in r²SCAN is typically 20 to 30% too narrow, by our tests."], "caution": "Some of these results are doubtful; see the notes after them.", "structure": {"cell": {"a": 12.064, "b": 4.145, "c": 13.512}, "sites": [["Ca", "4c", 0.0665, 0.25, 0.1016], ["Ca", "4c", 0.2698, 0.25, 0.2896], ["Ca", "4c", 0.3471, 0.25, 0.0053], ["In", "4c", 0.0508, 0.25, 0.7], ["P", "4c", 0.0511, 0.25, 0.367], ["P", "4c", 0.1028, 0.25, 0.8865], ["P", "4c", 0.2526, 0.25, 0.6287]], "relaxed_in": "r²SCAN", "starting_structure": "a calculated one from the Materials Project"}, "values": {"host_band_gap_eV": 1.82, "stable_charges": [1, -1], "further_charges_may_be_stable": true, "transition_levels": [{"charges": "+1/-1", "above_valence_band_eV": 1.46, "below_conduction_band_eV": 0.36}]}, "ground_state": {"method": "r²SCAN", "program": "our DFT code", "energy_above_hull_meV_per_atom": 0, "magnetic_order": "none"}, "notes_on_the_results": {"notes": ["As the Fermi level rises through the gap, the defect's charge goes from +1 to −1. (+1/−1) lies 1.46 eV above the valence-band top and 0.36 eV below the conduction-band bottom. It takes more than one electron at once, but there the charge 0 lies 0.01 eV higher, so near that a negative U isn't shown.", "Counting from the valence-band top, the study from r²SCAN's energies, in HSE06's gap of 1.7 eV, has (+1/0) at 1.19 eV; (0/−1) unsettled at 1.48 eV. That puts (+1/0) 0.49 eV below HSE06's conduction-band bottom. That study's energy at a charge of 0 isn't plain r²SCAN's, whose self-interaction tends to spread a carrier. The trapped electron's energy is taken from its orbital, as calculated in the same structure without that carrier. Not all of that study's levels are settled.", "At a charge of +1, it has 4 P at 2.53 Å, where In had 4 P at 2.57 to 2.62 Å. At a charge of −1, it has 4 P at 2.73 to 3.00 Å and 2 Ca at 3.31 Å, where In had 4 P at 2.57 to 2.62 Å and 2 Ca at 3.23 Å, and lies 0.3 Å off the site.", "With self-interaction taken out, the study in r²SCAN traps an electron 0.49 eV from the conduction-band bottom, at a charge of 0. Methods can differ by half an eV or more on such a carrier, even on one structure."]}, "run_times": {"this_property": ["Our DFT code, r²SCAN DFPT permittivity and Born charges with their ground state (28 atoms, 40 k-points, 176-point k-mesh for the density and further k-points of its own for the field's response): 4.3 min on 16 vCPUs (AMD EPYC).", "Our DFT code, RPA@r²SCAN dielectric matrix at one q-point with its ground state (28 atoms, 2 k-points, 2,819 empty bands, 100 eV screening cutoff): 7.5 min on 16 vCPUs (Intel Xeon).", "Our DFT code, DD-RSH-CAM single point (28 atoms, 12 k-points): 3.7 min on 32 vCPUs (Intel Xeon).", "Our DFT code, DD-RSH-CAM's screened stand-in single point with band energies (28 atoms, 12 k-points, bands at 1 k-point): 3.7 min on 32 vCPUs (Intel Xeon).", "Our DFT code, r²SCAN single point (28 atoms, 20 k-points): 23 s on 4 vCPUs (Intel Xeon 6975P-C).", "Our DFT code, HSE06 single point with band energies (28 atoms, 12 k-points, bands at 1 k-point): 2.0 min on 32 vCPUs (Intel Xeon).", "Our DFT code, r²SCAN single point with band energies (28 atoms, 32 k-points, bands at 4 k-points): 13 s on 16 vCPUs (Intel Xeon).", "Our DFT code, r²SCAN DFPT Γ-point phonons, permittivity and Born charges with their ground state (28 atoms, 40 k-points, 176-point k-mesh for the density and further k-points of its own for the field's response): 7.5 min on 16 vCPUs (AMD EPYC).", "pydefect, finite-size charge corrections, 20 runs: 2 to 5 s each on 4 vCPUs (AMD EPYC), summing to 58 s.", "Its runs, timed or not, include those on the perfect crystal, and the semilocal search for the defect's structures."]}}